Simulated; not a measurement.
{"formula": "IrO2", "space_group": "P4_2/mnm", "property": "relaxed structure and ground state", "method": {"name": "PBE", "program": "VASP 6.6.1", "in_general": "The crystal is relaxed with density functional theory in VASP, a plane-wave PAW code, using PBE, a GGA functional, with spin. DFT starts from a learned potential's guess (PET-MAD or PET-OMat) where that lies near the starting structure, and from the starting structure too where the guess goes far. A few collinear magnetic orders are tried wherever a moment survives, and the relaxation keeps the starting symmetry unless such an order lowers it. All this is at 0 K, for perfectly ordered crystals, without zero-point energy, spin–orbit coupling, a Hubbard U or long-range dispersion forces. VASP gives the energies, forces and stresses, and our own optimiser moves the atoms and the cell, with the stress corrected for the finite cutoff."}, "structure": {"cell": {"a": 4.531, "c": 3.18}, "sites": [["Ir", "2a", 0, 0, 0], ["O", "4f", 0.3083, 0.3083, 0]], "relaxed_in": "PBE", "starting_structure": "a measured one from the Crystallography Open Database", "before_relaxation": {"space_group": "P4_2/mnm", "cell": {"a": 4.505, "c": 3.159}, "sites": [["Ir", "2a", 0, 0, 0], ["O", "4f", 0.3077, 0.3077, 0]]}}, "values": {"volume_Å3_per_atom": 10.88, "density_g_per_cm3": 11.41, "formation_energy_eV_per_atom": -0.796, "band_gap_eV": 0.0, "magnetic_order": "none"}, "measured": ["Measured at an unlisted temperature: a = 4.505 Å and c = 3.159 Å (Bolzan et al., Acta Crystallographica B, 1997; COD 2101854). The relaxed volume is 1.8% larger. In the measured cell, the relaxed fractional coordinates put every atom within 0.01 Å of its measured place."], "notes_on_the_results": {"notes": ["Relaxed IrO₂: space group P4_2/mnm, 6 atoms in the primitive cell, 10.88 Å³ per atom, 11.41 g/cm³", "Neighbours: Ir has 6 O (2 at 1.98 and 4 at 2.01 Å) [IrO₆ octahedron, angles 75 to 105°]. O has 3 Ir (1 at 1.98 and 2 at 2.01 Å). The shortest Ir–Ir distance is 3.18 Å.", "Formation energy: −0.796 eV per atom, from fcc Ir (space group Fm-3m) and O₂ molecules.", "Magnetism: no moments. No lower state came from starting with parallel or opposed spins.", "Band gap (PBE): none, so it is a metal. The density of states at the Fermi level, averaged over about 0.1 eV, is 0.50 per eV per atom."]}, "run_times": {"this_calculation": ["VASP, PBE single point, 10 runs: from 11 s (6 atoms, 192 k-points, light settings) to 73 s (12 atoms, 96 k-points, spin-polarised, light settings) on 16 vCPUs (AMD EPYC), summing to 6.0 min.", "The learned potential PET-OMat, finite-difference Hessian to precondition DFT's relaxation (6 atoms): 9 s on 4 vCPUs (AMD EPYC).", "VASP, PBE relaxation (6 atoms, 300 k-points, 3 steps): 36 s on 16 vCPUs (AMD EPYC).", "VASP, PBE single point with band energies (6 atoms, 648 k-points, bands at 165 k-points): 42 s on 16 vCPUs (AMD EPYC).", "Together these used 1.9 vCPU-hours."]}}